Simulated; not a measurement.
{"formula": "FrFeP", "space_group": "C2/m", "property": "magnetic ground state among collinear orders", "method": {"name": "r²SCAN+rVV10", "program": "dft", "known_error": "On metals of V to Ni other than oxides and halides in our tests, it told rightly whether a magnet has a net moment or is an antiferromagnet in 82 of 96, made strong magnets' net moments 14% too large on average, and gave moments to 13 of 22 that have no magnetic order."}, "notes": ["The moments are spins alone, and a site's is that within a sphere whose radius is about 0.4 of its atom's shortest bond.", "The values with spin–orbit coupling rest on a further run, with no atom moved and the spins started along c. All the others leave it out.", "Nearly all the compounds of Fr from which the hull is built are copies of like elements' compounds, so a missing competing phase is likelier than usual.", "r²SCAN puts the magnetic metals Cr, Fe and Co too low in energy beside many of their compounds, so one that has been made can seem unstable, most of all where that element is among its competing phases.", "Plain r²SCAN's moments in the antiferromagnetic metals that we tested were about right where the measured ones are large, but 1 to 2 μB too high where those are about 2 μB or less. Plain r²SCAN also gives moments, small or large, to many metals that have no magnetic order.", "In square sheets of Fe in tetrahedra, r²SCAN gives moments that are too large, and often a gap. Real crystals with such sheets are mostly metals, with smaller moments or, as in FeSe and LiFeAs, no magnetic order."], "caution": "Some of these results are doubtful; see the notes after them.", "structure": {"cell": {"a": 5.473, "b": 5.696, "c": 12.587, "beta": 102.17}, "sites": [["Fr", "4i", 0.1141, 0, 0.7198], ["Fe", "4g", 0, 0.25, 0], ["P", "4i", 0.2984, 0, 0.0997]], "relaxed_in": "r²SCAN+rVV10", "starting_structure": "a guess, made by putting other elements into a known structure and scaling its cell"}, "values": {"magnetic_order": "antiferromagnetic", "kind_of_order_is_decided_in_this_method": true, "net_moment_μB_per_formula_unit": 0.0, "site_moments_μB": {"Fe": [2.67, -2.67]}, "with_spin_orbit": {"sizes_of_spin_moments_μB": {"Fe": 2.67}}, "without_it_on_the_same_k_points": {"sizes_of_spin_moments_μB": {"Fe": 2.68}}, "list_of_orders": [{"order": "the ground state's order (spins opposed in half of the Fe–Fe pairs at 2.74 Å, all at 2.85 Å and half at 12.30 Å)", "energy_meV_per_magnetic_atom": -376}, {"order": "spins opposed in none of the Fe–Fe pairs at 2.74 Å, all at 2.85 Å and all at 12.30 Å", "energy_meV_per_magnetic_atom": -359}, {"order": "spins opposed in all of the Fe–Fe pairs at 2.74 Å, none at 2.85 Å and all at 12.30 Å", "energy_meV_per_magnetic_atom": -325}, {"order": "spins opposed in all of the Fe–Fe pairs at 2.74 Å, all at 2.85 Å and all at 12.30 Å", "energy_meV_per_magnetic_atom": -298}, {"order": "parallel spins", "energy_meV_per_magnetic_atom": 0}]}, "ground_state": {"method": "r²SCAN+rVV10", "program": "dft", "energy_above_hull_meV_per_atom": 5}, "notes_on_the_results": {"notes": ["By their coarse meshes of k-points, the list's energies can be several meV off.", "The crystal's relaxation began in space group P-1 with 6 atoms in the primitive cell, and ended within 0.03 Å of the higher symmetry of space group C2/m.", "Spins are opposed in half of the Fe–Fe pairs at 2.74 Å and in all at 2.85 Å. The spins form (1 −2 0) layers 1.3 Å apart, two up and two down.", "This is the lowest state found from 29 collinear starts. The list's distances and energies, per Fe, are from rougher runs with fewer k-points, on one structure close to the final one. With the two compared states relaxed and with the full k-points, this state lies 328 meV per Fe below parallel spins. The list leaves out further states, from −248 up.", "In its magnetic order, a distortion shifts atoms by up to 0.03 Å, which is averaged out in the structure that is given."]}}